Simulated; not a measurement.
{"formula": "K2Zr7Cl18", "space_group": "P-1", "property": "Bader charges", "method": {"name": "r²SCAN+rVV10, with Bader's analysis of the density", "program": "our DFT code", "known_error": "In our tests on over 100 crystals, our DFT code's and VASP's mean charges of an element differed by 0.01 e in the median, and by about 0.3 e at most, in perchlorates, where our DFT code's match a calculation with all the electrons."}, "notes": ["Sites are numbered by element in the order of the structure's list, and are given only where an element's atoms differ by 0.05 e or more.", "A Bader charge is not an oxidation state: in a salt it's usually smaller, and in an alloy it also counts how the atoms share the space.", "Our own script averages the atoms' charges, and gives any maximum of the density on a bond between two like atoms of a non-metal or metalloid to those atoms.", "The remaining notes are on the crystal's structure and ground state.", "r²SCAN+rVV10 can choose the wrong magnetic order, or give one to a crystal that really has none."], "caution": "The crystal's structure or ground state is in some doubt; see the notes after the results.", "structure": {"cell": {"a": 9.363, "b": 9.396, "c": 10.128, "alpha": 91.31, "beta": 116.55, "gamma": 119.28}, "sites": [["K", "2i", 0.4401, 0.7137, 0.1676], ["Zr", "1a", 0, 0, 0], ["Zr", "2i", 0.0518, 0.3274, 0.6518], ["Zr", "2i", 0.0592, 0.4101, 0.3616], ["Zr", "2i", 0.3251, 0.7221, 0.6538], ["Cl", "2i", 0.0118, 0.5719, 0.1601], ["Cl", "2i", 0.1292, 0.1345, 0.8363], ["Cl", "2i", 0.1429, 0.2131, 0.5002], ["Cl", "2i", 0.1482, 0.2887, 0.1667], ["Cl", "2i", 0.28, 0.8501, 0.842], ["Cl", "2i", 0.2959, 0.9367, 0.5102], ["Cl", "2i", 0.2982, 0.009, 0.167], ["Cl", "2i", 0.4159, 0.5573, 0.8401], ["Cl", "2i", 0.4205, 0.6343, 0.4887]], "relaxed_in": "r²SCAN+rVV10", "starting_structure": "a calculated one from the Materials Project"}, "values": {"mean_charges_e": {"K": 0.91, "Zr": 1.57, "Cl": -0.71}, "charges_of_unlike_sites_e": {"Zr1": 2.41, "Zr2": 1.47, "Zr3": 1.33, "Zr4": 1.47, "Cl1": -0.73, "Cl2": -0.7, "Cl3": -0.7, "Cl4": -0.69, "Cl5": -0.72, "Cl6": -0.72, "Cl7": -0.7, "Cl8": -0.74, "Cl9": -0.7}, "mean_basin_volumes_Å3": {"K": 23.0, "Zr": 15.2, "Cl": 28.2}}, "ground_state": {"method": "r²SCAN+rVV10", "program": "our DFT code", "energy_above_hull_meV_per_atom": 34, "magnetic_order": "antiferromagnetic"}, "notes_on_the_results": {"notes": ["The remaining notes are on the crystal's structure and ground state.", "The crystal's relaxation began in space group R-3 with 27 atoms in the primitive cell, and didn't keep that symmetry.", "Against the structure on which the magnetic orders were first compared, the lowest one's relaxation strains the crystal by up to 1.5% and shifts atoms by up to 0.19 Å.", "Where a spin is spread over several atoms, as here, the gap in r²SCAN+rVV10 was typically about half of HSE06's in our tests."]}, "run_times": {"this_property": ["Our DFT code, r²SCAN+rVV10 single point with Bader charges (27 atoms, 4×4×4 k-mesh, spin-polarised): 11 min on 16 vCPUs (Intel Xeon)."]}}